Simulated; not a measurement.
{"formula": "Rb2MoO2F4", "space_group": "Ama2", "property": "point defect", "of": {"defect": "Rb vacancy", "site": ["Rb", "4b", 0.25, 0.0475, 0]}, "method": {"name": "HSE06 supercell at one k-point, with the atoms held where r²SCAN left them after a search in PBEsol, and corrected for its size", "program": "VASP 6.6.1, with our DFT code for the band gap and the permittivities, and pydefect 0.10.1 for the correction", "known_error": "This sort of defect wasn't checked systematically, but donors' levels deeper than 0.1 eV were 0.3 eV from measured ones on average, and anion vacancies' 0.5 eV; it binds localised holes less deeply than our study in r²SCAN, by up to 2 eV in the widest gaps."}, "notes": ["In such a compound of Mo, HSE06's gap may be too wide as well as too narrow, and the levels' depths err with it.", "The remaining notes are on the crystal's structure and ground state.", "In a wide-gap oxide of Ti, V, Nb, Ta, Mo or W, the gap in r²SCAN is typically 0 to 15% below the measured edge of absorption, by our tests."], "caution": "Some of these results are doubtful; see the notes after them.", "structure": {"cell": {"a": 7.06, "b": 14.106, "c": 6.044}, "sites": [["Rb", "4b", 0.25, 0.0475, 0], ["Rb", "4b", 0.25, 0.2282, 0.4877], ["Mo", "4b", 0.25, 0.385, 0.0106], ["O", "8c", 0.0619, 0.3839, 0.1918], ["F", "4b", 0.25, 0.018, 0.458], ["F", "4b", 0.25, 0.2475, 0.974], ["F", "8c", 0.0694, 0.378, 0.7449]], "relaxed_in": "r²SCAN", "starting_structure": "a calculated one from the Materials Project"}, "values": {"host_band_gap_eV": 5.11, "stable_charges": [0, -1], "further_charges_may_be_stable": true, "transition_levels": [{"charges": "0/-1", "above_valence_band_eV": 0.83, "below_conduction_band_eV": 4.28}]}, "ground_state": {"method": "r²SCAN", "program": "our DFT code", "energy_above_hull_meV_per_atom": 0, "magnetic_order": "none"}, "notes_on_the_results": {"notes": ["Charges from +1 to −1 were calculated, in a supercell of 72 atoms whose images lie 10.4 Å apart. There, at one mean-value k-point, away from Γ, VASP relaxed eight defect structures with PBEsol, and then, with r²SCAN, the best at each charge that the defect held. A relaxation stops, often at its first step in the second functional, once it is predicted to gain under 4 meV more in the first or 8 meV in the second, and that gain is counted. One that runs out of steps may have up to 50 meV left. The size correction (after Kumagai and Oba) uses a static permittivity of 6.1 to 7.8 by axis. Of two sites it is on the one that is lowest at a charge of −1, by 0.33 eV in PBEsol. Its other charges were started only there, and on another site its levels may differ.", "VASP then ran HSE06 on two of the defect's structures and on the perfect cell, with the atoms held. Those are the states that were stable in r²SCAN or might become so, and the hybrid hasn't tested any other charge. The valence-band top is the perfect cell's highest level, moved by r²SCAN's step from its k-point to the true top, and the gap of 5.1 eV is HSE06's by our DFT code.", "As the Fermi level rises through the gap, the defect's charge goes from 0 to −1. (0/−1) lies 0.83 eV above the valence-band top and 4.28 eV below the conduction-band bottom. No positive state was found to be stable in the gap (but no starting structure put a second hole into the first one's distortion).", "Counting from the valence-band top, the study from r²SCAN's energies, in the same gap, has (0/−1) at 1.77 eV. That study's energy at a charge of 0 isn't plain r²SCAN's, whose self-interaction tends to spread a carrier. The trapped hole's energy is taken from its orbital, as calculated in the same structure without that carrier.", "At a charge of −1, its 7 nearest F (at first 2.80 to 3.30 Å away) move by up to 0.2 Å outwards and 0.1 Å inwards, and its 4 nearest O (at first 3.04 to 3.25 Å away) move about 0.1 Å outwards. At a charge of 0, with one unpaired electron and 97% of the atoms' spin on two O and one Mo, its 7 nearest F (at first 2.80 to 3.30 Å away) move by up to 0.3 Å outwards and 0.4 Å inwards, and its 4 nearest O (at first 3.04 to 3.25 Å away) move about 0.1 Å outwards.", "At a charge of 0, HSE06 leaves a force of 1.0 eV/Å, net of any in the perfect cell, on an atom, so that state might gain up to some tenths of an eV by relaxing. With self-interaction taken out, the study in r²SCAN traps a hole 1.77 eV from the valence-band top, at a charge of 0. Methods can differ by half an eV or more on such a carrier, even on one structure.", "Another form of this crystal is 1 meV per atom lower, so this one may be unstable to a distortion that this supercell can't hold."]}, "run_times": {"this_property": ["Our DFT code, r²SCAN single point (18 atoms, 36 k-points): 19 s on 4 vCPUs (Intel Xeon).", "Our DFT code, HSE06 single point with band energies (18 atoms, 3×3×3 k-mesh, bands at 2 k-points): 37 s on 16 vCPUs (AMD EPYC).", "Our DFT code, r²SCAN single point with band energies (18 atoms, 72 k-points, bands at 4 k-points): 32 s on 4 vCPUs (Intel Xeon).", "Our DFT code, r²SCAN DFPT Γ-point phonons, permittivity and Born charges with their ground state (18 atoms, 36 k-points, further k-points of its own for the field's response): 31 s on 16 vCPUs (AMD EPYC).", "pydefect, finite-size charge corrections, 19 runs: 2 to 4 s each on 4 vCPUs, summing to 42 s.", "Its runs, timed or not, include those on the perfect crystal, and the semilocal search for the defect's structures."]}}